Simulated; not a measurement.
{"formula": "Fe2Co3Pt", "space_group": "P-1", "property": "magnetic ground state among collinear orders", "method": {"name": "r²SCAN", "program": "dft", "known_error": "On metals of V to Ni other than oxides and halides in our tests, it told rightly whether a magnet has a net moment or is an antiferromagnet in 82 of 96, made strong magnets' net moments 14% too large on average, and gave moments to 13 of 22 that have no magnetic order. Its competing phases and elements may have used any of our builds. Put on one zero, their energies agreed within 0.13 meV per atom in nine of ten, but about one magnetic run in fifty ended in another state."}, "notes": ["The moments are spins alone, and a site's is that within a sphere whose radius is about 0.4 of its atom's shortest bond.", "A label such as Fe1 counts that element's sites, in the structure's order.", "The values with spin–orbit coupling rest on a further run, with no atom moved and the spins started along c. All the others leave it out.", "Moments that are too large can reverse the polarisation's sign, as they do in iron.", "r²SCAN puts the magnetic metals Cr, Fe and Co too low in energy beside many of their compounds, so one that has been made can seem unstable, most of all where that element is among its competing phases.", "In our tests r²SCAN made most magnetic metals' net moments too large, a few by over half. A weak moment can be several times too large, and even a large one may not be real."], "caution": "Some of these results are doubtful; see the notes after them.", "values": {"magnetic_order": "ferromagnetic", "kind_of_order_is_decided_in_this_method": true, "net_moment_μB_per_formula_unit": 11.85, "magnetisation_T": 1.9, "site_moments_μB": {"Fe1": 3.02, "Fe2": 3.06, "Co1": 1.99, "Co2": 1.99, "Co3": 2.03, "Pt": 0.37}, "spin_polarisation_at_fermi_level_percent": -59, "with_spin_orbit": {"sizes_of_spin_moments_μB": {"Fe": 3.02, "Co": 1.99, "Pt": 0.36}, "net_spin_moment_μB_per_formula_unit": 11.74}, "without_it_on_the_same_k_points": {"sizes_of_spin_moments_μB": {"Fe": 3.02, "Co": 1.99, "Pt": 0.36}, "net_spin_moment_μB_per_formula_unit": 11.75}, "list_of_orders": [{"order": "parallel spins", "energy_meV_per_magnetic_atom": 0}, {"order": "spins opposed in none of the Co2–Fe2 pairs at 2.48 Å, none at 2.54 Å, half of the Co1–Co2 pairs at 2.56 Å and all of the Co1–Fe1 pairs at 2.57 Å", "energy_meV_per_magnetic_atom": 110}, {"order": "spins opposed in none of the Co2–Fe2 pairs at 2.48 Å, none at 2.54 Å, half of the Co1–Co2 pairs at 2.56 Å and none of the Co1–Fe1 pairs at 2.57 Å", "energy_meV_per_magnetic_atom": 112}, {"order": "spins opposed in all of the Co2–Fe2 pairs at 2.48 Å, none at 2.54 Å, half of the Co1–Co2 pairs at 2.56 Å and none of the Co1–Fe1 pairs at 2.57 Å", "energy_meV_per_magnetic_atom": 166}, {"order": "Co opposed to Fe (spins opposed in all of the Co2–Fe2 pairs at 2.48 Å, all at 2.54 Å, none of the Co1–Co2 pairs at 2.56 Å and all of the Co1–Fe1 pairs at 2.57 Å)", "energy_meV_per_magnetic_atom": 303}]}, "structure": {"cell": {"a": 5.121, "b": 5.141, "c": 5.851, "alpha": 77.1, "beta": 76.1, "gamma": 88.17}, "sites": [["Fe", "2i", 0.0886, 0.0824, 0.1687], ["Fe", "2i", 0.0937, 0.5841, 0.1629], ["Co", "2i", 0.2598, 0.753, 0.5008], ["Co", "2i", 0.4102, 0.4184, 0.8351], ["Co", "2i", 0.413, 0.918, 0.8389], ["Pt", "2i", 0.249, 0.2522, 0.5009]], "relaxed_in": "r²SCAN", "starting_structure": "a calculated one from the Alexandria database"}, "ground_state": {"method": "r²SCAN", "program": "dft", "energy_above_hull_meV_per_atom": 128}, "notes_on_the_results": {"notes": ["By their coarse meshes of k-points, the list's energies can be several meV off.", "The polarisation is averaged over about 0.1 eV, and is negative since it favours the minority spin.", "This is the lowest state found from 47 collinear starts. The list's distances and energies, per Fe or Co atom, are from rougher runs with fewer k-points, on the structure relaxed from parallel spins. With the two compared states relaxed and with the full k-points, the best other state of this shape lies 96 meV per Fe or Co atom higher. One opposed order ends in a cell of another shape, which differs from this one by a strain of up to 23%, and lies 83 meV per Fe or Co atom above this state. That isn't a coupling of the spins. The list leaves out further states, from +153 up."]}}